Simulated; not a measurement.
{"formula": "AgBi5S8", "space_group": "F-43m", "property": "second-order optical susceptibility", "method": {"name": "r²SCAN perturbation theory to third order, for the electrons at low frequency with the ions held, on the structure from r²SCAN+rVV10", "program": "The DFT code, with our own scripts for the figures over directions", "known_error": "In our tests on 17 crystals with gaps over 1.5 eV in r²SCAN, a main entry was typically 15% from the one measured with infrared light and at worst 3 times it, in NaNO₂, and small entries were far rougher."}, "notes": ["The response has local fields but no excitons, and keeps r²SCAN's own gap, which is about 1.9 eV on its k-mesh, though a mesh can miss the band edges.", "d is half of χ⁽²⁾, in Voigt's notation with x, y and z along a, b and c. Symmetry, and Kleinman's at low frequency, gives the entries that aren't listed, and all change sign in the inverted crystal.", "A powder's d is Kurtz and Perry's root mean square over orientations, which ignores phase matching. The largest d is a size, without its sign.", "A direction in square brackets is a lattice vector's.", "The tests that give the known error had no compound of Bi.", "The values leave out spin–orbit coupling.", "The remaining notes are on the crystal's structure and ground state.", "r²SCAN+rVV10 puts Cu's and Ag's filled d levels too high, so such a compound's gap is typically 0.6 to 1.1 eV too narrow, and can close.", "With spin–orbit coupling a gap in r²SCAN+rVV10 is usually too narrow, so it needn't be nearer the real one than the gap without."], "values": {"powder_d_pm_per_V": 28.9, "largest_d_with_pump_and_harmonic_polarised_alike_pm_per_V": 39.5, "light_polarised_for_that_d": "along [111]", "d_pm_per_V": {"d14": 34.2}, "refractive_index": 3.079, "miller_ratio_pm_per_V": 0.047}, "structure": {"cell": {"a": 11.561}, "sites": [["Ag", "4a", 0, 0, 0], ["Bi", "4c", 0.25, 0.25, 0.25], ["Bi", "16e", 0.6295, 0.6295, 0.6295], ["S", "16e", 0.3829, 0.3829, 0.3829], ["S", "16e", 0.87, 0.87, 0.87]], "relaxed_in": "r²SCAN+rVV10", "starting_structure": "a calculated one from the Alexandria database"}, "ground_state": {"method": "r²SCAN+rVV10", "program": "dft", "energy_above_hull_meV_per_atom": 65, "magnetic_order": "none"}, "notes_on_the_results": {"notes": ["Miller's ratio is the powder's d over the cube of the mean linear susceptibility. The run bounds its own numerical error at 0.01 pm/V in an entry of d."]}, "run_times": {"this_property": ["r²SCAN DFPT Raman tensors and χ⁽²⁾ with their ground state (14 atoms, 3×3×3 k-mesh, further k-points of its own for the field's response): 1.8 min on 16 vCPUs (Intel Xeon)."]}}